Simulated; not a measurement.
{"formula": "Sr3Rh7Sn2", "space_group": "R-3m", "property": "orbital make-up of the electronic states", "method": {"name": "r²SCAN, with Löwdin's projections of the states", "program": "our DFT code", "known_error": "In our tests on 61 crystals, our DFT code and VASP agreed within 0.05 eV on a centre and 1 point on a share nine times in ten, but another choice of orbitals often changes a share by 10 to 60% of itself, and typically moves a centre by 0.1 eV, or by 0.3 for an early metal's d and 0.7 for a metal's p."}, "notes": ["Our DFT code projects the states on free atoms' orbitals, made orthogonal by Löwdin's method, and our own script averages over energy, so counts and shares are approximate.", "A shell's centre is the mean energy of the middle 80% of its filled states, over all its element's atoms, and its marks are the means around their 10% and 90% points. Its count includes its share of the bonds, so a formally empty shell has one too.", "Energies are from the Fermi level, and states are counted down to −12 eV, or −17 for Sn 5s and Sn 5p. A shell may have gaps between its marks, so its centre is a mean and needn't be a level. Weight in a distant band can pull a mark far out, and the centre too.", "Densities of states are of both spins, and are converged to about 5%, except beside narrow peaks and in dips. Those at the Fermi level are averaged over about 0.1 eV, so beside a steep edge they take in its tail.", "The rest of the states lies in shells that aren't named, such as most elements' outer s, or in no orbital, as between the atoms. Most metals' empty p shells aren't projected on, so their neighbours' counts and shares take in part of that weight.", "The empty d shell of Sr is projected on for the shares, and not for the counts.", "The d shell of Sr is wide enough to take in part of the neighbours' states, so its weight at the Fermi level can be too high.", "These states are calculated without spin–orbit coupling, which would split Sn 5p."], "structure": {"cell": {"a": 5.703, "c": 25.022}, "sites": [["Sr", "3a", 0, 0, 0], ["Sr", "6c", 0, 0, 0.1394], ["Rh", "3b", 0, 0, 0.5], ["Rh", "18h", 0.1653, 0.8347, 0.4159], ["Sn", "6c", 0, 0, 0.3332]], "relaxed_in": "r²SCAN", "starting_structure": "a calculated one from the Alexandria database"}, "values": {"filled_shells": {"Rh 4d": {"electrons_per_atom": 8.5, "centre_eV": -2.18, "lower_mark_eV": -3.9, "upper_mark_eV": -0.8}, "Sn 5s": {"electrons_per_atom": 1.4, "centre_eV": -8.2, "lower_mark_eV": -9.8, "upper_mark_eV": -2.9}, "Sn 5p": {"electrons_per_atom": 2.6, "centre_eV": -3.82, "lower_mark_eV": -6.0, "upper_mark_eV": -1.3}}, "states_at_the_fermi_level_per_eV_per_atom": 0.82, "mean_states_per_eV_per_atom_in_ranges_from_the_fermi_level": {"−1.5 to 0 eV": 1.23, "−0.3 to 0 eV": 0.5, "0 to 0.3 eV": 0.77, "0 to 1.5 eV": 0.53}, "shares_at_the_fermi_level_percent": {"Rh 4d": 74, "Sr 4d": 8, "Sn 5p": 6, "Sn 5s": 2, "the rest": 10}, "states_at_the_fermi_level_per_eV_per_atom_of_its_element": {"Sr 4d": 0.27, "Rh 4d": 1.05, "Sn 5s": 0.1, "Sn 5p": 0.27}}, "ground_state": {"method": "r²SCAN", "program": "our DFT code", "energy_above_hull_meV_per_atom": 28, "magnetic_order": "none"}, "notes_on_the_results": {"notes": ["Within 1.5 eV of the Fermi level the density of states, per eV and atom and averaged over about 0.1 eV, is highest (2.13) at −0.95 eV. Within 1.5 eV of the Fermi level it is lowest (0.30) at +1.00 eV."]}, "run_times": {"this_property": ["Our DFT code, r²SCAN single point with density of states, 2 runs (12 atoms, 8×8×8 k-mesh, 14×14×14 k-mesh for the density of states): 44 to 45 s each on 16 vCPUs (AMD EPYC).", "Of these, the runs added for the analysis of the shells (methods run: r²SCAN) used 12 vCPU-minutes.", "Of these, the runs added for the analysis of the Fermi level (methods run: r²SCAN) used 12 vCPU-minutes.", "A calculation may also rest on runs that weren't added for it."]}}